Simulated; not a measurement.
{"formula": "NiCO3", "space_group": "R-3c", "property": "the elastic constants, and the bulk, shear and Young's moduli", "method": {"name": "small strains, starting from the crystal as relaxed in r²SCAN+D4", "program": "our DFT code", "run_in": "r²SCAN+D4", "as_run": ["Our DFT code strained the relaxed crystal, in r²SCAN+D4."], "by_quantity": ["bulk modulus: r²SCAN+D4, Hill's mean"], "in_general": "The cell is strained slightly along each independent direction, its atoms are relaxed, and the elastic constants are read from the stresses, in the ground state's own method and magnetic order. The moduli are Hill's means for a dense polycrystal at 0 K. They say how a perfect crystal gives at first, and nothing of when it yields or breaks. Our DFT code, VASP or ABINIT gives the forces and stresses, and our own scripts fit the constants to them. Outside our DFT code they also relax the atoms, and they correct VASP's stress for its cutoff."}, "notes": ["Our DFT code strained the relaxed crystal, in r²SCAN+D4."], "values": {"bulk_modulus_in_GPa": 151, "shear_modulus_in_GPa": 80, "Young's_modulus_in_GPa": 204}, "structure": {"cell": {"a": 4.584, "c": 14.565}, "sites": [["Ni", "6b", 0, 0, 0], ["C", "6a", 0, 0, 0.25], ["O", "18e", 0.28, 0, 0.25]], "relaxed_in": "r²SCAN+D4", "starting_structure": "a measured one from the Crystallography Open Database"}, "notes_on_the_results": {"notes": ["Elastic constants in GPa (atoms relaxed under strains of about 1%, x along a and y in the plane of a and b): C₁₁ = 321, C₁₂ = 110, C₁₃ = 92.4, C₃₃ = 184, C₄₄ = 71.0, C₁₄ = 24.9.", "A polycrystal, by Hill's mean: bulk modulus 151 GPa, shear modulus 80.1 GPa, Young's modulus 204 GPa, Poisson's ratio 0.27.", "A scan of these strained cells with the program dftd4 found no sharp step in D4."]}, "run_times": {"this_calculation": ["Our DFT code, r²SCAN+D4 relaxation in a fixed cell for the elastic constants, 5 runs (10 atoms, 200 k-points, spin-polarised): from 8 s (3 steps) to 80 s (6 steps) on 16 vCPUs, summing to 3.9 min.", "dftd4, D4 dispersion coefficients under strain (10 atoms): 1 s on 4 vCPUs (Intel Xeon).", "Together these used 63 vCPU-minutes."]}}